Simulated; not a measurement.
{"formula": "NaSrInCl6", "space_group": "P-31c", "property": "electric field gradients and quadrupole couplings", "method": {"name": "r²SCAN+rVV10", "program": "dft", "known_error": "In our tests on 74 crystals, 83 quadrupole couplings of various elements lay typically 10% from the measured ones, and within 25% four times in five, though small ones can be far off."}, "notes": ["The gradients are for atoms at rest. Vzz is the tensor's principal value of largest size. A coupling is the size of eQVzz/h, for the isotope's tabulated quadrupole moment Q (Stone, IAEA, INDC(NDS)-0833, 2021).", "Spin–orbit coupling is left out, which can move the gradients at and beside In. In our tests it moved some heavy elements' by next to nothing, and Bi's in Bi₂Se₃ by over half.", "The remaining notes are on the crystal's structure and ground state.", "The gap of a halide in r²SCAN+rVV10 is typically 25 to 35% too narrow, by our tests."], "structure": {"cell": {"a": 6.958, "c": 11.697}, "sites": [["Na", "2b", 0, 0, 0], ["Sr", "2c", "1/3", "2/3", 0.25], ["In", "2d", "2/3", "1/3", 0.25], ["Cl", "12i", 0.039, 0.3658, 0.6254]], "relaxed_in": "r²SCAN+rVV10", "starting_structure": "a calculated one from the Alexandria database"}, "values": {"sites": {"Na": {"Vzz_1e21_V_per_m2": 0.126, "asymmetry": 0.0, "isotope": "23Na", "quadrupole_coupling_size_MHz": 0.318, "highest_NQR_line_MHz": 0.159}, "Sr": {"Vzz_1e21_V_per_m2": 3.36, "asymmetry": 0.0, "isotope": "87Sr", "quadrupole_coupling_size_MHz": 24.8, "highest_NQR_line_MHz": 4.13}, "In": {"Vzz_1e21_V_per_m2": 0.26, "asymmetry": 0.0, "isotope": "115In", "quadrupole_coupling_size_MHz": 4.85, "highest_NQR_line_MHz": 0.808}, "Cl": {"Vzz_1e21_V_per_m2": 11.1, "asymmetry": 0.5, "Vzz_axis": "towards a neighbouring In", "isotope": "35Cl", "quadrupole_coupling_size_MHz": 21.9, "highest_NQR_line_MHz": 11.4}}}, "ground_state": {"method": "r²SCAN+rVV10", "program": "dft", "energy_above_hull_meV_per_atom": 37, "magnetic_order": "none"}, "notes_on_the_results": {"notes": ["By Löwdin's projections, Cl's p orbital along the axis of Vzz holds 1.71 electrons, and the two across it 1.90 each on average. These counts move charge from anions to cations, so they compare only between sites with like neighbours, and to about 0.03 electron. In our tests an imbalance of under 0.2 electron followed the gradient poorly."]}, "run_times": {"this_property": ["r²SCAN+rVV10 single point with electric field gradients (18 atoms, 81 k-points): 32 s on 4 vCPUs (Intel Xeon).", "r²SCAN+rVV10 single point (18 atoms, 81 k-points): 39 s on 4 vCPUs (Intel Xeon).", "Together these used 4.7 vCPU-minutes."]}}